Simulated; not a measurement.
{"formula": "C24H32N2O4", "space_group": "P-1", "property": "orbital make-up of the electronic states", "method": {"name": "r²SCAN+rVV10, with Löwdin's projections of the states", "program": "our DFT code", "known_error": "In our tests on 61 crystals, our DFT code and VASP agreed within 0.05 eV on a centre and 1 point on a share nine times in ten, but another choice of orbitals often changes a share by 10 to 60% of itself, and typically moves a centre by 0.1 eV, or by 0.3 for an early metal's d and 0.7 for a metal's p."}, "notes": ["Our DFT code projects the states on free atoms' orbitals, made orthogonal by Löwdin's method, and our own script averages over energy, so counts and shares are approximate.", "A shell's centre is the mean energy of the middle 80% of its filled states, over all its element's atoms, and its marks are the means around their 10% and 90% points. Its count includes its share of the bonds, so a formally empty shell has one too.", "What a shell has below the lowest energy that is counted, as in the 2s bands of N, O and F, is left out, so its count can be short.", "Energies are from the valence-band top, and states are counted down to −12 eV. A shell may have gaps between its marks, so its centre is a mean and needn't be a level. Weight in a distant band can pull a mark far out, and the centre too.", "The shares of the highest filled and the lowest empty state are means over any states that are degenerate with them. Those within 0.3 eV can differ, since a flatter band nearby can outweigh that state.", "The rest of the states lies in shells that aren't named, such as most elements' outer s, or in no orbital, as between the atoms."], "caution": "The crystal's structure or ground state is in some doubt; see the notes after the results.", "values": {"filled_shells": {"C 2p": {"electrons_per_atom": 2.8, "centre_eV": -5.22, "lower_mark_eV": -8.9, "upper_mark_eV": -2.1}, "H 1s": {"electrons_per_atom": 0.7, "centre_eV": -5.17, "lower_mark_eV": -8.8, "upper_mark_eV": -3.1}, "O 2p": {"electrons_per_atom": 4.6, "centre_eV": -3.73, "lower_mark_eV": -7.3, "upper_mark_eV": -0.7}, "N 2p": {"electrons_per_atom": 3.0, "centre_eV": -5.36, "lower_mark_eV": -9.2, "upper_mark_eV": -0.4}}, "shares_within_0.3_eV_of_the_valence_band_top_percent": {"C 2p": 54, "N 2p": 27, "O 2p": 13, "H 1s": 5, "the rest": 2}, "shares_within_0.3_eV_of_the_conduction_band_bottom_percent": {"C 2p": 54, "O 2p": 30, "N 2p": 12, "H 1s": 2, "the rest": 2}, "shares_of_the_highest_filled_state_percent": {"C 2p": 57, "N 2p": 23, "O 2p": 14, "H 1s": 4, "the rest": 2}, "shares_of_the_lowest_empty_state_percent": {"C 2p": 55, "O 2p": 33, "N 2p": 8, "H 1s": 1, "the rest": 2}}, "structure": {"cell": {"a": 6.045, "b": 9.158, "c": 9.199, "alpha": 84.19, "beta": 87.05, "gamma": 87.17}, "sites": [["C", "2i", 0.0196, 0.009, 0.0801], ["C", "2i", 0.0637, 0.2294, 0.7878], ["C", "2i", 0.1637, 0.3987, 0.3744], ["C", "2i", 0.2516, 0.3994, 0.1076], ["C", "2i", 0.2781, 0.0943, 0.3728], ["C", "2i", 0.3369, 0.9354, 0.3949], ["C", "2i", 0.332, 0.0281, 0.7665], ["C", "2i", 0.3402, 0.3539, 0.2603], ["C", "2i", 0.3959, 0.1891, 0.2818], ["C", "2i", 0.4173, 0.8718, 0.8074], ["C", "2i", 0.4514, 0.5615, 0.72], ["C", "2i", 0.4648, 0.119, 0.6754], ["H", "2i", -0.0042, 0.8759, 0.9012], ["H", "2i", 0.0079, 0.345, 0.368], ["H", "2i", 0.0914, 0.7495, 0.1511], ["H", "2i", 0.0361, 0.2505, 0.671], ["H", "2i", 0.0913, 0.3522, 0.097], ["H", "2i", 0.1866, 0.9665, 0.1046], ["H", "2i", 0.1284, 0.1276, 0.4334], ["H", "2i", 0.1306, 0.5174, 0.3576], ["H", "2i", 0.187, 0.303, 0.8176], ["H", "2i", 0.2273, 0.519, 0.0918], ["H", "2i", 0.2215, 0.3738, 0.485], ["H", "2i", 0.3224, 0.5792, 0.8043], ["H", "2i", 0.3673, 0.3658, 0.0214], ["H", "2i", 0.3843, 0.5946, 0.613], ["H", "2i", 0.42, 0.2337, 0.6479], ["H", "2i", 0.4981, 0.4442, 0.7268], ["O", "2i", 0.2172, 0.8536, 0.4781], ["O", "2i", 0.34, 0.8014, 0.9171], ["N", "2i", 0.1344, 0.0761, 0.8231]], "relaxed_in": "r²SCAN+rVV10", "starting_structure": "a measured one from the Crystallography Open Database"}, "ground_state": {"method": "r²SCAN+rVV10", "program": "our DFT code", "energy_above_hull_meV_per_atom": 179, "magnetic_order": "none"}, "notes_on_the_results": {"notes": ["The remaining notes are on the crystal's structure and ground state.", "Its volume ends 9% smaller than in the measured structure from which it began. The calculation leaves out thermal and zero-point expansion.", "In our tests on crystals of molecules, so narrow a gap in r²SCAN+rVV10 was typically 25 to 40% narrower than HSE06's, which may itself be too narrow."]}, "run_times": {"this_property": ["Our DFT code, r²SCAN+rVV10 single point with density of states (62 atoms, 36 k-points, 324-point k-mesh for the density of states): 86 s on 16 vCPUs (AMD EPYC)."]}}